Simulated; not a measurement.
{"formula": "Cs2Tl3InBr6", "space_group": "C2/m", "property": "relaxed structure and formation energy", "method": {"name": "r²SCAN+rVV10", "program": "our DFT code"}, "notes": ["A learned potential took the relaxation's first steps, and DFT finished it. No distortion of lower symmetry was looked for, except any that an order of spins or orbitals brings, so the crystal may be unstable against one.", "The values with spin–orbit coupling rest on a further run, with no atom moved. All the others leave it out. In our tests on six compounds, our DFT code and VASP differed by 0.01 eV per atom on average in the coupling's effect on the formation energy.", "The hull is built from a list of measured and predicted phases of these elements, in the same method. Most of those were relaxed by a learned potential and then loosely by DFT, which in a few left the potential's cell as it was.", "Without spin–orbit coupling, which lowers free atoms of Tl, Pb, Bi and Po, the cohesive energy is too high.", "A label such as Tl1 counts that element's sites, in the structure's order.", "The formation energy is relative to bcc Cs, hcp Tl, fcc In and solid Br₂.", "Our list of phases has no other structure of this formula, so none was compared.", "Without spin–orbit coupling, the gap in r²SCAN+rVV10 of a halide of Tl or Pb is typically about 10% too narrow.", "With spin–orbit coupling a gap in r²SCAN+rVV10 is usually too narrow, so it needn't be nearer the real one than the gap without."], "structure": {"cell": {"a": 20.833, "b": 4.809, "c": 9.622, "beta": 102.33}, "sites": [["Cs", "4i", 0.3355, 0, 0.1809], ["Tl", "2a", 0, 0, 0], ["Tl", "4i", 0.3314, 0, 0.6735], ["In", "2c", 0, 0, 0.5], ["Br", "4i", 0.1607, 0, 0.0858], ["Br", "4i", 0.1612, 0, 0.5519], ["Br", "4i", 0.4915, 0, 0.7443]], "relaxed_in": "r²SCAN+rVV10", "before_relaxation": {"source": "a calculated one from the Alexandria database", "space_group": "C2/m", "cell": {"a": 21.397, "b": 4.913, "c": 9.84, "beta": 102.84}, "sites": [["Cs", "4i", 0.3344, 0, 0.1749], ["Tl", "2a", 0, 0, 0], ["Tl", "4i", 0.3353, 0, 0.6682], ["In", "2c", 0, 0, 0.5], ["Br", "4i", 0.1603, 0, 0.0902], ["Br", "4i", 0.161, 0, 0.5597], ["Br", "4i", 0.4941, 0, 0.7445]]}}, "values": {"formation_energy_eV_per_atom": -1.231, "energy_above_hull_meV_per_atom": 62, "cohesive_energy_eV_per_atom": 2.91, "band_gap_eV": 2.65, "gap_is_direct": false, "least_direct_gap_eV": 2.68, "density_g_per_cm3": 5.19, "volume_Å3_per_atom": 39.24, "magnetic_order": "none", "formation_energy_with_spin_orbit_eV_per_atom": -1.186, "band_gap_with_spin_orbit_eV": 2.51, "least_direct_gap_with_spin_orbit_eV": 2.54, "dimensions_of_bonding": 3, "is_polar": false, "nearest_neighbours_Å": {"Tl–Br": 3.26, "In–Br": 3.29, "Cs–Br": 3.51}, "neighbours": {"Cs": "6 Br at 3.51 to 3.56 Å [CsBr₆ octahedron, angles 86 to 94°]", "Tl1": "6 Br (2 at 3.27 and 4 at 3.42 Å) [TlBr₆ octahedron, angles 86 to 94°]", "Tl2": "6 Br (3 at 3.26, 2 at 3.32 and 1 at 3.49 Å) [TlBr₆ octahedron, angles 86 to 97°]", "In": "6 Br (2 at 3.29 and 4 at 3.39 Å) [InBr₆ octahedron, angles 84 to 96°]", "Br1": "3 Tl (1 at 3.27 and 2 at 3.32 Å) and 3 Cs (2 at 3.53 and 1 at 3.56 Å)", "Br2": "3 Tl (2 at 3.26 and 1 at 3.49 Å), 1 In at 3.29 Å and 2 Cs at 3.51 Å", "Br3": "3 Tl (1 at 3.26 and 2 at 3.42 Å), 2 In at 3.39 Å and 1 Cs at 3.52 Å"}, "lowest_mixture_of_other_formulas": [{"formula": "TlBr", "space_group": "Pm-3m", "share_of_atoms": 0.5, "formation_energy_eV_per_atom": -0.954, "structure_is_from": "the Materials Project"}, {"formula": "Cs3InBr6", "space_group": "P4_2/m", "share_of_atoms": 0.278, "formation_energy_eV_per_atom": -1.702, "structure_is_by_analogy": true}, {"formula": "CsBr", "space_group": "Pm-3m", "share_of_atoms": 0.167, "formation_energy_eV_per_atom": -2.06, "structure_is_from": "the Materials Project"}, {"formula": "In", "share_of_atoms": 0.056}], "energy_above_that_mixture_meV_per_atom": 62}, "notes_on_the_results": {"notes": ["Through its 6 Br, Tl1 shares edges with 6 Tl and 2 In, and corners with 4 In. Through its 6 Br, Tl2 shares edges with 6 Tl and 2 In, and a corner with 1 In. Through its 6 Br, In shares edges with 6 Tl and 2 In, and corners with 6 Tl. That count leaves out Cs.", "No moments survive from a start with parallel spins.", "The band gap is indirect, from a point near k = (0, 0.5, 0) to Γ. The least direct gap lies at the zone-boundary point k = (0.5, 0.5, 0). Here k is in the reciprocal axes of the conventional cell."], "on_the_method": {"known_error": "On compounds with a large volume per atom in our tests, it missed measured formation enthalpies by 0.06 eV per atom and volumes by 1.7% on average. Its competing phases and elements may have used any of our builds. Put on one zero, their energies agreed within 0.13 meV per atom in nine of ten, but about one magnetic run in fifty ended in another state."}}, "run_times": {"relaxation_and_ground_state": ["The learned potential PET-MAD, first guess at the structure, which DFT may not use (12 atoms): 7 s on 4 vCPUs (AMD EPYC).", "Our DFT code, r²SCAN+rVV10 single point, 2 runs (12 atoms): 9 s (15 k-points) and 24 s (25 k-points, spin-polarised) on 4 vCPUs (Intel Xeon).", "Our DFT code, r²SCAN+rVV10 relaxation, 2 runs (12 atoms): 11 s (96 k-points, 2 steps) and 22 s (25 k-points, 11 steps) on 16 vCPUs (Intel Xeon).", "Our DFT code, r²SCAN+rVV10 single point with band energies, 2 runs (12 atoms, 25 k-points): 5 s (bands at 59 k-points) and 25 s (bands at 75 k-points) on 16 vCPUs.", "Our DFT code, r²SCAN+rVV10+SOC single point with band energies, 2 runs (12 atoms, 15 k-points): 12 s (bands at 11 k-points) and 17 s (with a search for the band edges over many further k-points) on 16 vCPUs (Intel Xeon).", "Together these used 27 vCPU-minutes."]}}